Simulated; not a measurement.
{"formula": "Sr3Zn", "space_group": "Pnma", "property": "Bader charges", "method": {"name": "r²SCAN, with Bader's analysis of the density", "program": "our DFT code", "known_error": "In our tests on over 100 crystals, our DFT code's and VASP's mean charges of an element differed by 0.01 e in the median, and by about 0.3 e at most, in perchlorates, where our DFT code's match a calculation with all the electrons."}, "notes": ["Sites are numbered by element in the order of the structure's list, and are given only where an element's atoms differ by 0.05 e or more.", "A Bader charge is not an oxidation state: in a salt it's usually smaller, and in an alloy it also counts how the atoms share the space.", "Our own script averages the atoms' charges, and gives any maximum of the density on a bond between two like atoms of a non-metal or metalloid to those atoms.", "The remaining notes are on the crystal's structure and ground state.", "r²SCAN can give a metal moments that are too large, or that the real one lacks, and can choose the wrong order."], "caution": "Some of these results are doubtful; see the notes after them.", "values": {"mean_charges_e": null}, "structure": {"cell": {"a": 8.444, "b": 11.065, "c": 7.449}, "sites": [["Sr", "4c", 0.0383, 0.25, 0.1472], ["Sr", "8d", 0.1754, 0.0676, 0.666], ["Zn", "4c", 0.3813, 0.25, 0.9481]], "relaxed_in": "r²SCAN", "starting_structure": "a calculated one from the Alexandria database"}, "ground_state": {"method": "r²SCAN", "program": "our DFT code", "energy_above_hull_meV_per_atom": 11, "magnetic_order": "ferromagnetic"}, "notes_on_the_results": {"notes": ["A run for this analysis departs from the ground state's: a moment differs by 0.26 μB. So one of the two isn't converged, or they are in different states. For that reason its figures, which follow, don't count as the crystal's values.", "Bader charges, in e, as each element's mean: Sr +0.87 and Zn −2.62.", "Where an element's atoms differ, their charges by site are: Sr1 +0.85 to +0.92, Sr2 +0.82 to +0.89 and Zn −2.66 to −2.59.", "The atoms' regions have mean volumes, in Å³, of: Sr 35.1 and Zn 68.8.", "The remaining notes are on the crystal's structure and ground state.", "In its magnetic order, a distortion shifts atoms by up to 0.05 Å, which is averaged out in the structure that is given."]}, "run_times": {"this_property": ["Our DFT code, r²SCAN single point with Bader charges (32 atoms, 105 k-points, spin-polarised): 66 min on 32 vCPUs (Intel Xeon)."]}}